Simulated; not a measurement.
{"formula": "LiCdP", "space_group": "F-43m", "property": "the gap's shift by zero-point motion and by warming, and its slope", "method": {"name": "the gap with temperature, starting from the crystal as relaxed in r²SCAN", "program": "VASP 6.6.1; our DFT code; the learned potential PET-OMAD; the learned potential PET-MAD", "settings": {"functional": "r2SCAN"}, "run_in": "r²SCAN", "by_quantity": ["band gap: r²SCAN's gap plus its shift to 300 K, by r²SCAN's harmonic phonons, and in part a learned potential's expansion of a structure that it relaxed and DFT didn't", "slope of the gap with temperature, zero-point shift of the gap: r²SCAN's harmonic phonons, and in part a learned potential's expansion of a structure that it relaxed and DFT didn't"], "in_general": "Second-order perturbation theory (Allen, Heine and Cardona, non-adiabatic) shifts the ground state's band edges by PBEsol's or r²SCAN's harmonic phonons, corrected for long polar waves. Thermal expansion comes from a learned potential, which relaxes the crystal itself, and its effect from the ground state's method. Anharmonicity, spin–orbit coupling and excitons are omitted. PBE's zero-point shifts mostly lie within 25% of measured ones (Miglio and others, 2020), and slopes are usually too gentle. A run that names no functional takes r²SCAN where the tool allows that for the crystal, and otherwise PBEsol. In our tests on 15 crystals, r²SCAN's zero-point shifts were 40% over measured ones at the median. PBEsol's shifts are ABINIT's or Quantum ESPRESSO 7.5's, with our own pseudopotentials. r²SCAN's are VASP's, from displaced supercells. Our scripts join the sums and work out α, the expansion, supercells' force constants and, outside ABINIT, the longest waves."}, "caution": "Some of these results are doubtful; see the notes after them.", "values": {"zero-point_shift_of_the_gap_with_r²SCAN's_phonons_in_meV": -89, "shift_of_the_gap_at_300_K_from_the_static_crystal's_with_r²SCAN's_phonons_in_meV": -149, "change_of_the_gap_with_temperature_near_300_K_with_r²SCAN's_phonons_in_meV/K": -0.332, "change_of_the_gap_with_temperature_near_300_K_at_a_fixed_lattice_with_r²SCAN's_phonons_in_meV/K": -0.143, "zero-point_shift_of_the_gap_at_a_fixed_lattice_with_r²SCAN's_phonons_in_meV": -54, "shift_of_the_gap_at_300_K_at_a_fixed_lattice_with_r²SCAN's_phonons_in_meV": -78, "band_gap_at_300_K_with_r²SCAN's_phonons_in_eV": 0.96, "Fröhlich_coupling_α_of_the_more_strongly_coupled_carrier_with_r²SCAN's_phonons": 0.6}, "structure": {"cell": {"a": 6.092}, "sites": [["Li", "4a", 0, 0, 0], ["Cd", "4b", 0.5, 0.5, 0.5], ["P", "4c", 0.25, 0.25, 0.25]], "relaxed_in": "r²SCAN", "starting_structure": "a calculated one from the Open Quantum Materials Database"}, "notes_on_the_results": {"notes": ["The gap with temperature, by the non-adiabatic theory of Allen, Heine and Cardona in VASP, with r²SCAN's electrons and harmonic phonons in the ground state's own cell. Between the ground state's band edges this calculation has a gap of 1.09 eV.", "At a fixed lattice, zero-point motion moves the valence edge (at Γ) by +20 meV and the conduction edge (at Γ) by −35, and so the gap by −54. At 300 K these are +21, −57 and −78 meV.", "For comparison, the long-range field of polar phonons alone would bind a hole by 24 meV (α = 0.59, with ⟨√m⟩² = 0.45 electron masses), and an electron by 12 meV (α = 0.29, with ⟨√m⟩² = 0.11 electron masses). That is Fröhlich's αħω, with ε∞ = 9.2, ε₀ = 16.4 and a mean polar phonon of 40 meV. The Born charges and ε∞ are by perturbation theory in our DFT code, with r²SCAN.", "The phonons' mean energy is 26 meV. The atoms' root mean square displacements along one axis at 0 and 300 K are, in pm: Li 9.4 and 13.4; P 5.0 and 8.9; Cd 4.3 and 10.4.", "The thermal expansion is by the quasi-harmonic approximation to first order, in the learned potential PET-OMAD, on a structure that the potential relaxed and DFT didn't. Put on the ground state's own cell, it changes the volume by +0.90% at 0 K and +1.85% at 300 K. In r²SCAN that moves the gap by −35 and −71 meV, with a slope of −0.189 meV/K near 300 K. A second learned potential, PET-MAD, gives its own expansion, likewise of a structure that it relaxed, by which the gap in r²SCAN moves by −30 and −63 meV, with a slope of −0.166 meV/K. Such potentials' expansions are typically 10 to 20% off measurement.", "In all, the gap lies −89 meV from the static crystal's at 0 K, and −149 meV at 300 K. Near 300 K it changes by −0.332 meV/K: −0.143 by vibrations and −0.189 by expansion. With r²SCAN's static gap of 1.11 eV, that leaves 0.96 eV at 300 K.", "The phonons were calculated in one supercell, of 48 atoms and with one wave vector for its electrons, and interpolated to a mesh of 26×26×26, with a correction for longer polar waves. Halving that mesh moves the shifts at 0 and 300 K by 10 and 8 meV, and the slope by 0.01 meV/K. The interpolation has the atoms' dipoles but not their quadrupoles, which overstates the piezoelectric coupling to sound, and can steepen the gap's fall by a few hundredths of a meV/K."], "on_the_method": {"caveats": ["A second learned potential, PET-MAD, gives its own expansion, likewise of a structure that it relaxed, by which the gap in r²SCAN moves by −30 and −63 meV, with a slope of −0.166 meV/K. Such potentials' expansions are typically 10 to 20% off measurement."]}}, "run_times": {"this_calculation": ["Our DFT code, r²SCAN single point, 8 runs (3 atoms): from 3 s (9×9×9 k-mesh) to 5 s (7×7×7 k-mesh) on 4 vCPUs, summing to 26 s.", "Our DFT code, r²SCAN DFPT permittivity and Born charges with their ground state (3 atoms, 7×7×7 k-mesh, 10×10×10 k-mesh for the density and further k-points of its own for the field's response): 15 s on 4 vCPUs (AMD EPYC).", "The learned potential PET-OMAD, relaxation, and quasi-harmonic phonons in supercells (3-atom unit cell): 24 s on 4 vCPUs (Intel Xeon).", "Our DFT code, r²SCAN single point with band energies, 7 runs (3 atoms, bands at 32 k-points): from 3 s to 7 s (both of those: 6×6×6 k-mesh) on 4 vCPUs, summing to 35 s.", "The learned potential PET-MAD, relaxation, and quasi-harmonic phonons in supercells (3-atom unit cell): 26 s on 4 vCPUs (Intel Xeon)."]}}